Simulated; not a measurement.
{"formula": "Ni6ZnGe", "space_group": "P-6m2", "property": "magnetic moments under pressure", "method": {"name": "r²SCAN, from cells of slightly less and more volume with the shape and atoms relaxed, at 0 K", "program": "dft", "known_error": "In our tests of r²SCAN on three strongly magnetic metals, the net moment's fall with pressure was within 12% of the measured one in two of them, but three times too small in YFe₂, and in 29 crystals whose d ln m/d ln V was 1 or more, another meta-GGA found no magnetic order in half, and typically differed by a factor of two in the rest."}, "caution": "The crystal's structure or ground state is in some doubt; see the notes after the results.", "structure": {"cell": {"a": 5.026, "c": 4.034}, "sites": [["Ni", "3j", 0.5023, 0.4977, 0], ["Ni", "3k", 0.8315, 0.1685, 0.5], ["Zn", "1a", 0, 0, 0], ["Ge", "1d", "1/3", "2/3", 0.5]], "relaxed_in": "r²SCAN", "starting_structure": "a calculated one from the Alexandria database"}, "values": {"log_moment_slope_with_log_volume": 2.1, "hydrostatic_bulk_modulus_GPa": 200}, "ground_state": {"method": "r²SCAN", "program": "dft", "energy_above_hull_meV_per_atom": 22, "magnetic_order": "antiferromagnetic", "kind_of_order_is_decided_in_this_method": false}, "notes_on_the_results": {"notes": ["With 2% less and more volume (steps of 0.02 in ln V), and the shape and atoms relaxed, in the same magnetic order, the pressure changes by +4.21 and −3.81 GPa, which is a bulk modulus of 200 GPa. Each 1% of volume changes a by 0.34% and c by 0.32%.", "The integral of the spin density's size, which is 0.33 μB per atom, changes by −4.21% when squeezed and by +4.20% when stretched, so d ln m/d ln V is 2.10.", "The remaining notes are on the crystal's structure and ground state.", "The magnetic order is undecided, since the lowest states are too close to rank with confidence. DFT often gives a metal weak moments that the real one lacks, so this one's may not be real.", "In its magnetic order, a distortion strains the crystal by up to 0.3%, which is averaged out in the structure that is given."]}, "run_times": {"this_property": ["r²SCAN relaxation in a fixed cell, 8 runs (16 atoms, 504 k-points, spin-polarised): from 40 s (1 step) to 2.5 min (3 steps) on 16 vCPUs, summing to 9.8 min."]}}